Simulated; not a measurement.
{"step": "CH3C(CH2)N* → CH3C(CH)N* + H*", "face": "CoSi(100)", "about": "Part of a network of reactions for the thermal atomic layer deposition of CoSi on itself. The slab was cut from the crystal at rev-vdW-DF2's lattice (a = 4.419 Å), and is 7.5 Å thick, with its lowest 50% of atoms held and Co and Si outermost. In rev-vdW-DF2 it had the lowest surface energy, by only 1 to 3%, of 29 endings of 6 low-index faces that aren't polar, each in its smallest cell, at chemical potentials midway between those of the film's equilibria with its two neighbouring solids. In rev-vdW-DF2's tests of this slab with Cl, CO and an adatom, a finer k-mesh than the energies' moved an energy of adsorption by up to 0.008 eV (0.5%), a wider cell (where the site was the same) by 0.005 eV (0.3%), and more held layers by 0.01 eV (0.7%), where the percentages are of those energies' mean size. The clean slab has no moment in rev-vdW-DF2, but r²SCAN+rVV10 has a magnetic state that is 20 meV an atom lower, which isn't used.", "method": "Plane-wave PAW DFT in our DFT code. rev-vdW-DF2 made the structures and vibrations, from starts that learned potentials proposed, and r²SCAN+rVV10, optB88-vdW and RPBE are single points on those structures. optB88-vdW is close kin to rev-vdW-DF2, so their agreement shows little, and RPBE has no dispersion, so it binds large fragments too weakly. A star marks what is adsorbed. Each fragment is alone in its cell on a clean face, where a film that grows is crowded and rough. Energies are electronic, with no zero-point energy unless they say so. The slab is Co48Si48, with its lowest 48 atoms held, in a cell of 1.17 nm² by 25 Å, with a dipole correction. Its k-mesh is 2×2 shifted for structures and 3×3 for energies, which are extrapolated from a Gaussian smearing of 0.2 eV. Each energy had a search for lower electronic states. rev-vdW-DF2's also tested for a magnet, and the other methods have spin only where it found one. Wavenumbers are with the slab held still, so by the reduced mass the stretch of a bond to one of its atoms is too low, by up to about half where that atom is much the lighter. Reactants and products are each at their lowest found, and apart, from runs that aren't among those timed here. Atoms count as bonded within 1.22 times the sum of their covalent radii plus 0.1 Å, and hollows of different stacking aren't told apart.", "search": "The learned potential PET-MAD began 18 scans and 40 guesses with the bonds half made, and refined the lowest, which it also tried at 24 other places. Another learned potential climbed from 32 copies of the lowest tops. DFT tried 2 of the lowest paths, and a lower one may exist. Moves between sites and conformers are taken to be faster than the step. One calculator jumped between all these structures, which is the likely cause of any warning on its trajectory's energy.", "known_errors": ["Against 15 barriers of small molecules on Ru, Rh, Ir and NiAl, derived from measurements (three are those of functionals that match molecular beams, one of them RPBE), the mean absolute error was 0.41 eV (46% of the mean size) in rev-vdW-DF2, 0.50 (55%) in r²SCAN+rVV10, 0.35 (39%) in optB88-vdW and 0.16 (18%) in RPBE. On average rev-vdW-DF2 put the 7 from the gas 0.56 eV (77%) too low, the 5 splittings on the surface 0.29 eV (31%) too low and the 3 recombinations 0.28 eV (22%) too high. In rev-vdW-DF2, 29 differences between them of over 0.2 eV (0.87 on average) were 58% off, and 86% had the right sign. So rev-vdW-DF2 missed our pass mark (0.2 eV and 25%, with differences under 50% off and 85% right in sign). RPBE met it. Trends between faces are barely tested. No measured case had a halogen, a precursor or a large ligand, or was on Mo or a silicide.", "A random 162 steps were searched again on PET-MAD alone, about three times as hard and from another seed. In rev-vdW-DF2 its top was over 0.1 eV lower (about 14% of a typical barrier) in 24, and that much higher in 11. Only 10 of the lower ones were converged saddles that lead to the products, and those were at most 0.5 eV lower.", "As a test of the program alone, VASP made r²SCAN+rVV10 single points on the same structures for 1099 steps of smaller fragments without spin. Its barriers differed from our DFT code's by a mean 0.004 eV (0.6% of their mean size), and by at most 0.03."], "outcome": "The top is a saddle that was converged on DFT's forces, with a negative curvature along its mode. DFT relaxations from its two sides gave the structures before and after it. Those could stop at 0.05 eV/Å, so either may be a shelf and no true minimum.", "top_above_the_reactants_eV": {"rev-vdW-DF2": 0.61, "r²SCAN+rVV10": 0.6, "optB88-vdW": 0.68, "RPBE": 0.81, "range": "0.21 eV, 31% of their mean size (0.08 eV without RPBE)"}, "reaction_energy_eV": {"rev-vdW-DF2": 0.1, "r²SCAN+rVV10": 0.07, "optB88-vdW": 0.16, "RPBE": 0.31, "range": "0.24 eV, 150% of their mean size (0.09 eV without RPBE)", "signs": "agree"}, "rates": {"about": "By transition-state theory, at kT/h over the highest in free energy of the top and the two sides, with no tunnelling, diffusion or count of equivalent paths. Where two fragments meet, a constant is per site, and is to be multiplied by both coverages. The adsorbate's atoms vibrate harmonically on a rigid slab, with imaginary modes and those under 50 cm⁻¹ raised to that, which understates the entropy of what is loosely bound.", "°C": [200, 300, 400], "forward": {"rev-vdW-DF2_zero_point_change_to_the_top_eV": -0.11, "rev-vdW-DF2_prefactor_over_the_top_at_300_°C_per_s": "6.4e+12", "log10_rate_constant_per_s": {"rev-vdW-DF2": [7.5, 8.5, 9.2], "r²SCAN+rVV10": [7.6, 8.6, 9.3], "optB88-vdW": [6.8, 7.9, 8.6], "RPBE": [5.4, 6.7, 7.6], "range": [2.2, 1.9, 1.7], "range_without_RPBE": [0.8, 0.7, 0.7]}}, "backward": {"rev-vdW-DF2_zero_point_change_to_the_top_eV": -0.03, "rev-vdW-DF2_prefactor_over_the_top_at_300_°C_per_s": "2.6e+13", "log10_rate_constant_per_s": {"rev-vdW-DF2": [8.3, 9.2, 9.9], "r²SCAN+rVV10": [8.1, 9.0, 9.8], "optB88-vdW": [8.1, 9.1, 9.8], "RPBE": [8.3, 9.2, 9.9], "range": [0.2, 0.2, 0.1], "range_without_RPBE": [0.2, 0.2, 0.1]}}}, "in_rev-vdW-DF2": {"apart": {"CH3C(CH2)N*": "C to 1 Co; N to 1 Co and 1 Si", "CH3C(CH)N*": "C to 1 Co and 1 Si; C to 1 Co; N to 1 Co and 2 Si", "H*": "H to 1 Co and 1 Si"}, "along_the_path": {"before": {"eV_against_the_top_on_the_structures_mesh": -0.35, "parting_C1–H2_Å": 1.16, "bonded": "C to 1 Co and 1 Si; H to 1 Co; N to 1 Co and 1 Si"}, "top": {"eV_against_the_top_on_the_structures_mesh": 0.0, "parting_C1–H2_Å": 1.69, "bonded": "C to 1 Co and 1 Si; H to 1 Co; N to 1 Co and 1 Si"}, "after": {"eV_against_the_top_on_the_structures_mesh": -0.09, "parting_C1–H2_Å": 2.27, "bonded": "C to 1 Co and 1 Si; H to 1 Co; N to 1 Co and 1 Si"}}, "at_the_top": {"bonds_to_the_slab_Å": {"C1–Si(s)": [1.92], "C1–Co(s)": [2.08], "H2–Co(s)": [1.5], "N9–Si(s)": [1.84], "N9–Co(s)": [1.89]}, "own_bonds_Å": {"C1–H3": 1.1, "C1–C4": 1.47, "C4–C5": 1.5, "C5–H6": 1.1, "C5–H7": 1.1, "C5–H8": 1.1, "C4–N9": 1.3}, "bader_charge_e": -1.57, "bader_charges_e": {"C1": -0.74, "H2": -0.06, "H3": 0.04, "C4": 0.62, "C5": 0.02, "H6": 0.02, "H7": 0.03, "H8": 0.02, "N9": -1.52}, "work_function_eV": {"clean": 4.79, "with_it": 4.38}, "d_band_centre_of_the_bonded_atoms_when_clean_eV": -1.05, "largest_move_of_a_slab_atom_Å": 0.14, "wavenumbers_cm-1": "651i 68 91 175 231 295 358 404 422 555 585 670 902 948 977 990 1128 1243 1340 1410 1422 1499 1928 2928 2986 3013 3045", "structure_Å": "C1 0.00 0.00 1.61; H2 -0.35 1.65 1.53; H3 0.71 0.17 2.43; C4 -1.20 -0.77 1.97; C5 -1.26 -1.51 3.27; H6 -0.47 -2.28 3.29; H7 -2.23 -1.99 3.39; H8 -1.07 -0.83 4.12; N9 -2.14 -0.89 1.08; Si(s) 0.84 -0.82 0.09; Co(s) -0.24 1.37 0.06; Si(s) -1.89 -0.11 -0.57; Co(s) -3.35 -1.86 0.01"}}, "doubts": ["Some of these results are doubtful; see the notes after them."], "notes_on_the_results": {"doubts": ["CH3C(CH2)N* has a moment, but r²SCAN+rVV10 would make the whole slab a magnet. So that method ran without spin, and its energy includes rev-vdW-DF2's change with spin, of -0.01 eV."]}, "run_times": ["a search for a fragment's poses with the learned potential PET-MAD (105 atoms): 616 s on 16 vCPUs (AMD EPYC).", "a search for a step's saddles with the learned potential PET-MAD (105 atoms): 598 s on 16 vCPUs (AMD EPYC).", "rev-vdW-DF2 search for a saddle and its ends in our DFT code, with the learned potential PET-MAD choosing the steps (105 atoms): 431 s on 16 vCPUs (AMD EPYC).", "rev-vdW-DF2 relaxation of a slab in our DFT code (96 atoms): 26 s on 16 vCPUs (AMD EPYC).", "rev-vdW-DF2 single point on a slab in our DFT code, with a search for lower electronic states, 3 runs (96 to 105 atoms): 18 to 5,193 s each on 16 vCPUs (AMD EPYC, Intel Xeon).", "r²SCAN+rVV10 single point on a slab in our DFT code, with a search for lower electronic states, 2 runs (96 to 105 atoms): 147 to 173 s each on 16 vCPUs (AMD EPYC).", "optB88-vdW single point on a slab in our DFT code, with a search for lower electronic states, 2 runs (96 to 105 atoms): 42 to 56 s each on 16 vCPUs (AMD EPYC).", "RPBE single point on a slab in our DFT code, with a search for lower electronic states, 2 runs (96 to 105 atoms): 36 to 47 s each on 16 vCPUs (AMD EPYC).", "searches for saddles and their ends with a learned potential, and not DFT (105 atoms): 24 s on one shared H100.", "rev-vdW-DF2 force constants of an adsorbate by finite differences in our DFT code, 2 runs (105 atoms): 606 to 618 s each on 16 vCPUs (AMD EPYC, Intel Xeon)."]}